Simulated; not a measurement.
{"formula": "Sr7Nb6O21", "space_group": "R-3", "property": "phonon-limited electrical resistivity", "method": {"name": "An attempt at harmonic phonons and their coupling to the electrons by linear response in PBEsol, without spin–orbit coupling", "program": "dft", "known_error": "In our tests on 16 compounds, which were without spin–orbit coupling, it gave 0.45 to 1.6 times the measured resistivities, and typically 0.75 times."}, "notes": ["It's in PBEsol since the DFT code's linear response in r²SCAN, as we've set it up, could have outlasted the time that we give a run."], "structure": {"cell": {"a": 5.679, "c": 48.53}, "sites": [["Sr", "3a", 0, 0, 0], ["Sr", "6c", 0, 0, 0.1525], ["Sr", "6c", 0, 0, 0.2327], ["Sr", "6c", 0, 0, 0.3837], ["Nb", "6c", 0, 0, 0.0728], ["Nb", "6c", 0, 0, 0.3095], ["Nb", "6c", 0, 0, 0.457], ["O", "9e", 0.5, 0, 0], ["O", "18f", 0.0048, 0.4623, 0.2398], ["O", "18f", 0.001, 0.4388, 0.1404], ["O", "18f", 0.0054, 0.5243, 0.6196]], "relaxed_in": "r²SCAN", "starting_structure": "a measured one from the Crystallography Open Database"}, "values": {"resistivity_300K_microohm_cm": null}, "ground_state": {"method": "r²SCAN", "program": "dft", "energy_above_hull_meV_per_atom": 0, "magnetic_order": "none"}, "notes_on_the_results": {"notes": ["No value is given. In PBEsol it has an imaginary harmonic phonon, of 4.2i meV at Γ, but the energy's curvature along that mode is only −0.069 eV/Å². That is small enough to be an error of the meshes or the functional. Over the two modes of that frequency, O has 99% of the atoms' mean square displacement. That displacement is 51% in the plane of a and b and 49% along c. Of the mean square motion between O and its nearest neighbours (Nb), nearly all is across the bonds. No larger mesh was tried, by our limits on a calculation's memory and time. For the linear response, the crystal was first relaxed again in PBEsol, where its volume is 1.5% smaller.", "The remaining notes are on the crystal's structure and ground state.", "The ground state's Fermi level lies about 0.4 eV above a gap of about 3.0 eV, with 2 electrons between them for every 34 atoms."]}, "run_times": {"this_property": ["PBEsol single point (34 atoms, 25 k-points): 12 s on 4 vCPUs (AMD EPYC).", "PBEsol single point (34 atoms, 196 k-points): 13 s on 16 vCPUs (AMD EPYC).", "PBEsol relaxation (34 atoms, 98 k-points, 8 steps): 19 s on 16 vCPUs (AMD EPYC).", "PBEsol DFPT electron–phonon coupling with its ground state, Boltzmann resistivity and Eliashberg equations, stopped early after an imaginary phonon (34 atoms, 108 k-points, 4-point q-mesh): 8.6 min on 60 vCPUs (Intel Xeon).", "Together these used 8.7 vCPU-hours."]}}